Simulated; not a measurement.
{"formula": "AgInSeS", "space_group": "I2_12_12_1", "property": "spin–orbit splittings at the band edges", "method": {"name": "r²SCAN with spin–orbit coupling", "program": "dft", "known_error": "In our tests on 11 semiconductors with no atom heavier than tellurium, r²SCAN's split-off energies were typically 5% under the measured ones (in Carrier and Wei, arXiv:cond-mat/0403409), while its gaps are usually too narrow, and its spin splittings have had only one test against measurement (Sakano et al., arXiv:1205.3005)."}, "notes": ["The bands, and so the gap, were made self-consistent with spin–orbit coupling, with no atom moved.", "The remaining notes are on the crystal's structure and ground state.", "r²SCAN+rVV10 puts Cu's and Ag's filled d levels too high, so such a compound's gap is typically 0.6 to 1.1 eV too narrow, and can close."], "caution": "Some of these results are doubtful; see the notes after them.", "structure": {"cell": {"a": 5.875, "b": 6.081, "c": 11.544}, "sites": [["Ag", "4c", 0, 0.25, 0.1054], ["In", "4c", 0, 0.25, 0.6253], ["Se", "4a", 0.757, 0, 0.25], ["S", "4b", 0.25, 0.9792, 0]], "relaxed_in": "r²SCAN+rVV10", "starting_structure": "a calculated one from the Materials Project"}, "values": {"r²SCAN_gap_without_the_coupling_eV": 0.65, "r²SCAN_gap_with_the_coupling_eV": 0.64, "valence_top_at": "Γ", "conduction_bottom_at": "Γ", "valence_spin_splitting_meV": 4, "valence_spin_splitting_coefficient_α_eV_Å": 0.14, "conduction_spin_splitting_meV": 0, "conduction_spin_splitting_coefficient_α_eV_Å": 0.09}, "ground_state": {"method": "r²SCAN+rVV10", "program": "dft", "energy_above_hull_meV_per_atom": 5, "magnetic_order": "none"}, "notes_on_the_results": {"notes": ["r²SCAN's gap with the coupling, 0.64 eV, is well under HSE06's with spin–orbit coupling, 1.22, which can make the spin splittings many times too large.", "Without the coupling, the valence edge at Γ has three levels within 282 meV. With it, the second pair of levels there lies 141 meV lower than the first, and the third 298 meV lower. The closest fit to one threefold level has a split-off energy of 89 meV. That doesn't count as a value, since unrelated levels can fit an energy so far under their spread by chance.", "Without the coupling, the conduction edge isn't a threefold level that lies clear of the other bands, so it gets no split-off energy.", "Spins at the valence edge: the band's two branches lie 4.1 meV apart. The edge lies 0.015 Å⁻¹ from Γ, where time reversal makes them meet, and under 1 meV higher than the band there. Near Γ they part by 2αk, with a linear coefficient α of 0.14 eV Å across [0 0 1] and next to nothing along it. The spins turn the opposite way to k as k goes round the point, in Dresselhaus's pattern. Their component along any one axis makes up at most 55% of their squared length, with each direction of k weighted by its splitting squared. By the same measure, Rashba's pattern makes up 0%.", "Spins at the conduction edge: the band's two branches lie within 1 meV of each other. Near Γ they part by 2αk, with a linear coefficient α of 0.09 eV Å across [0 0 1] and next to nothing along it. The spins turn the opposite way to k as k goes round the point, in Dresselhaus's pattern. Their component along any one axis makes up at most 63% of their squared length, with each direction of k weighted by its splitting squared. By the same measure, Rashba's pattern makes up 0%."]}, "run_times": {"this_property": ["r²SCAN single point, 2 runs (8 atoms): 9 s (48 k-points) and 16 s (200 k-points) on 4 vCPUs (AMD EPYC).", "r²SCAN single point with band energies, 2 runs (8 atoms, 128 k-points): 13 s (bands at 4 k-points) and 28 s (bands at 115 k-points) on 4 vCPUs (AMD EPYC).", "r²SCAN+SOC single point with band energies (8 atoms, 75 k-points, with a search for the band edges over many further k-points): 29 s on 16 vCPUs (AMD EPYC).", "Together these used 12 vCPU-minutes."]}}